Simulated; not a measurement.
{"formula": "Rb2Pu2ZrTe6", "space_group": "C2/m", "property": "effective masses", "method": {"name": "r²SCAN+rVV10 without spin–orbit coupling or phonons, as the bare bands' conductivity masses, averaged over each edge's carriers at 300 K", "program": "The DFT code and BoltzTraP2 26.3.1", "known_error": "We have no test on magnets or on bands as narrow as its electrons', whose masses depend strongly on the functional, and whose real carriers often hop as small polarons."}, "notes": ["A carrier's mass is the harmonic mean over directions.", "The distance to the next band is the least at one k-point, among the states within 0.1 eV of the edge.", "The masses are averaged over magnetic domains.", "The moments are held in their order, which a real crystal may have lost at 300 K. Another order, even of nearly the same energy, can halve or double a heavy mass.", "Values are capped at 50 mₑ. A heavier mass is only rough, and the interpolation's noise can make it far too light.", "In reality an actinide's 5f bands are much changed by spin–orbit coupling and by correlation, which are left out, so the figures for any edge that is made of them are only a rough guide.", "The remaining notes are on the crystal's structure and ground state.", "A partly filled 5f shell has several states in r²SCAN, and a calculation can end in one that is up to 0.1 eV per atom above the lowest, with another gap and another ranking of the magnetic orders.", "With moments on an open 5f shell, the gap in r²SCAN+rVV10 was typically one to two thirds of HSE06's in our tests, both without spin–orbit coupling, which may narrow them.", "r²SCAN+rVV10 can choose the wrong magnetic order, or give one to a crystal that really has none."], "caution": "Some of these results are doubtful; see the notes after them.", "values": {"electron_mass_mₑ": 47, "electron_masses_by_direction_mₑ": {"along b": 23, "at 2° from a": "over 50", "at 2° from the normal to the ab plane": "over 50"}, "electron_density_of_states_mass_mₑ": 15, "effective_density_of_conduction_states_at_300_K_per_cm3": 1.5e+21, "distance_to_the_next_conduction_band_of_its_spin_eV": 0.0, "hole_mass_mₑ": 0.58, "hole_masses_by_direction_mₑ": {"along a": 0.27, "along b": 0.71, "normal to the ab plane": 12}, "hole_density_of_states_mass_mₑ": 1.0, "effective_density_of_valence_states_at_300_K_per_cm3": 2.6e+19, "distance_to_the_next_valence_band_of_its_spin_eV": 0.17}, "structure": {"cell": {"a": 7.712, "b": 13.152, "c": 8.944, "beta": 107.36}, "sites": [["Rb", "4g", 0, 0.1726, 0], ["Pu", "4h", 0, 0.3321, 0.5], ["Zr", "2c", 0, 0, 0.5], ["Te", "4i", 0.2457, 0, 0.3025], ["Te", "8j", 0.2287, 0.1554, 0.7003]], "relaxed_in": "r²SCAN+rVV10", "starting_structure": "a calculated one from the Alexandria database"}, "ground_state": {"method": "r²SCAN+rVV10", "program": "dft", "energy_above_hull_meV_per_atom": 30, "magnetic_order": "antiferromagnetic"}, "notes_on_the_results": {"notes": ["Electrons: 22.7 mₑ along b, 56 at 2° from a and 520 at 2° from the normal to the ab plane, with a harmonic mean of 46.9. Their density-of-states mass, with all bands and valleys, is 15.2 mₑ. At the edge's own wavevector, the next band of its spin lies 0.07 eV higher. Among the states within 0.1 eV of the edge, that vertical distance falls to zero.", "The gap of these bands, 0.60 eV, is well under HSE06's, 1.34, so a light band's mass is probably too light.", "The magnetic cell is twice as large as the crystal's primitive cell. That folds the bands, so the next band can be the same one, brought from another wavevector.", "The remaining notes are on the crystal's structure and ground state.", "The ground state's moments on plutonium are the spins alone, without the orbital moments that spin–orbit coupling brings. The real moments on plutonium, and their order, may be quite different, or they may vanish.", "In its magnetic order, a distortion strains the crystal by up to 0.4%, which is averaged out in the structure that is given.", "The ground state's band edges weren't searched for again with spin–orbit coupling, so its gap with that may be too wide."]}, "run_times": {"this_property": ["r²SCAN+rVV10 single point with band energies, 6 runs (22 atoms, 72 k-points, spin-polarised): from 20 min (bands at 38 k-points) to 44 min (bands at 286 k-points) on 32 vCPUs (Intel Xeon), summing to 2.9 h.", "BoltzTraP2, band interpolation and Boltzmann transport (22 atoms, 22 bands, 816 irreducible k-points): 30 s on 4 vCPUs (Intel Xeon).", "Together these used 94 vCPU-hours."]}}